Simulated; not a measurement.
{"formula": "Ac2PbAt2", "space_group": "R-3m", "property": "effective masses", "method": {"name": "r²SCAN+rVV10 without spin–orbit coupling or phonons, as the bare bands' conductivity masses, averaged over each edge's carriers at 300 K", "program": "The DFT code and BoltzTraP2 26.3.1", "known_error": "In our tests on two lead chalcogenides, of whose gaps spin–orbit coupling takes much, masses without it were about four times the measured ones or more."}, "notes": ["A carrier's mass is the harmonic mean over directions.", "The distance to the next band is the least at one k-point, among the states within 0.1 eV of the edge.", "Spin–orbit coupling splits a degenerate valence top, and can make the holes' density-of-states mass lighter.", "Coordinates of k are in the reciprocal axes of the conventional cell.", "The remaining notes are on the crystal's structure and ground state.", "Nearly all the compounds of At from which the hull is built are copies of like elements' compounds, so a missing competing phase is likelier than usual.", "Spin–orbit coupling, left out unless a result names it, is strong in At. In our r²SCAN tests it raised four astatides' formation energies by 0.2 eV per At atom, lowered KAtF₄'s by as much, and narrowed the astatides' gaps by up to 0.9 eV.", "The ground state's two gaps alone don't show whether spin–orbit coupling has inverted the bands.", "Without spin–orbit coupling, the gap in r²SCAN+rVV10 of a compound of Pb, Bi or Po can be far wider than the real one, as it is in PbTe and Bi₂Te₃.", "With spin–orbit coupling a gap in r²SCAN+rVV10 is usually too narrow, unless the bands are inverted, so it needn't be nearer the real one than the gap without."], "caution": "Some of these results are doubtful; see the notes after them.", "structure": {"cell": {"a": 4.849, "c": 33.798}, "sites": [["Ac", "6c", 0, 0, 0.3877], ["Pb", "3a", 0, 0, 0], ["At", "6c", 0, 0, 0.2155]], "relaxed_in": "r²SCAN+rVV10", "starting_structure": "a guess, made by putting other elements into another crystal's structure, with its cell estimated from like compounds, by learned potentials and a fit to DFT's volumes"}, "values": {"electron_mass_mₑ": 0.42, "electron_masses_by_direction_mₑ": {"in the ab plane": 0.28, "along c": 9.8}, "electron_density_of_states_mass_mₑ": 1.9, "effective_density_of_conduction_states_at_300_K_per_cm3": 6.4e+19, "conduction_bottom_at": "zone-boundary point k = (0, 0.5, 1)", "distance_to_the_next_conduction_band_eV": 1.48, "hole_mass_mₑ": 1.4, "hole_masses_by_direction_mₑ": {"in the ab plane": 1.0, "along c": 10}, "hole_density_of_states_mass_mₑ": 3.4, "effective_density_of_valence_states_at_300_K_per_cm3": 1.6e+20, "valence_top_at": "Γ", "distance_to_the_next_valence_band_eV": 0.0}, "ground_state": {"method": "r²SCAN+rVV10", "program": "dft", "energy_above_hull_meV_per_atom": 0, "magnetic_order": "none"}, "notes_on_the_results": {"notes": ["Spin–orbit coupling, which is left out, takes much of HSE06's gap, so the real masses may be far from these, and even several times lighter.", "Two bands meet at the valence top, to within 5 meV.", "Spin–orbit coupling may invert these bands, which would make these masses false."]}, "run_times": {"this_property": ["r²SCAN+rVV10 single point with band energies (5 atoms, 100 k-points, bands at 42 k-points): 49 s on 4 vCPUs (Intel Xeon).", "r²SCAN+rVV10 single point with band energies, 5 runs (5 atoms, 100 k-points): from 28 s (bands at 209 k-points) to 38 s (bands at 320 k-points) on 16 vCPUs (Intel Xeon), summing to 2.7 min.", "BoltzTraP2, band interpolation and Boltzmann transport (5 atoms, 3 bands, 723 irreducible k-points): 26 s on 4 vCPUs (AMD EPYC).", "Together these used 48 vCPU-minutes."]}}